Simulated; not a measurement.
{"formula": "La2PdPtZn4", "space_group": "Amm2", "property": "plasma frequency and Fermi velocity", "method": {"name": "r²SCAN", "program": "The DFT code and BoltzTraP2 26.3.1", "known_error": "In our tests on 28 metals, its plasma frequencies missed the measured ones by 13% in the median and were mostly too high, most of all in the magnets Fe and FeSn, at 1.7 and 2.6 times the measured."}, "notes": ["BoltzTraP2 interpolated the bands from 1475 irreducible k-points. The sums over the Fermi surface are at 300 K, without spin–orbit coupling. The plasma frequency is Drude's, unscreened. All electrons are taken to have one mean free path λ, which isn't calculated. Correlations that make electrons heavier are left out."], "structure": {"cell": {"a": 7.308, "b": 4.361, "c": 9.996}, "sites": [["La", "2a", 0, 0, 0], ["La", "2b", 0.5, 0, 0.1442], ["Pd", "2a", 0, 0, 0.2824], ["Pt", "2b", 0.5, 0, 0.8596], ["Zn", "4c", 0.1897, 0, 0.7148], ["Zn", "4c", 0.3086, 0, 0.4279]], "relaxed_in": "r²SCAN", "starting_structure": "a calculated one from the Open Quantum Materials Database"}, "values": {"plasma_frequency_eV": 3.89, "rms_fermi_velocity_1e5_m_per_s": 4.96, "resistivity_times_mean_free_path_1e-16_ohm_m2": 17.0, "lowest_plasma_frequency_eV": 3.01, "highest_plasma_frequency_eV": 4.62, "resistivity_times_mean_free_path_along_best_axis_1e-16_ohm_m2": 12.6, "resistivity_times_mean_free_path_along_worst_axis_1e-16_ohm_m2": 24.8}, "ground_state": {"method": "r²SCAN", "program": "dft", "energy_above_hull_meV_per_atom": 12, "magnetic_order": "none"}, "notes_on_the_results": {"notes": ["The plasma frequency is 4.62 eV along b, 3.87 along a and 3.01 along c, with a root mean square of 3.89. On their own k-mesh, these sums have 0.47 states per eV and atom at the Fermi level.", "The resistivity times λ is 12.6 × 10⁻¹⁶ Ω m² along b, 17.6 along a and 24.8 along c, with a harmonic mean of 17.0."]}, "run_times": {"this_property": ["r²SCAN single point with band energies (8 atoms, 288 k-points, bands at 102 k-points): 31 s on 4 vCPUs (AMD EPYC).", "r²SCAN single point with band energies, 6 runs (8 atoms, 288 k-points): from 15 s (bands at 228 k-points) to 35 s (bands at 1,475 k-points) on 16 vCPUs (AMD EPYC), summing to 2.2 min.", "BoltzTraP2, band interpolation and Boltzmann transport, 4 runs (8 atoms): from 3 s (5 bands, 102 irreducible k-points) to 10 s (6 bands, 1,475 irreducible k-points) on 4 vCPUs (Intel Xeon), summing to 23 s.", "Together these used 40 vCPU-minutes."]}}